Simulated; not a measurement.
{"title": "CF₄ breaking its C–F bond, on bare anatase TiO₂(001)", "sort": "an etchant's dissociation", "process": "chemical etching, by neutral molecules or atoms in a vacuum, with no ions, light or solvent", "equation": "the surface + CF₄(g) → CF₂ (on 1 O) + F (on 1 Ti) + F (on 2 Ti), with the surface's Ti91–O101 parted, where F112 has taken O101's site", "notation": "A star marks an atom that is bound to the rest of the solid, a dot a dangling bond, and (g) one molecule or atom in the gas.", "surface": "bare anatase TiO₂(001).", "molecules": ["CF₄, carbon tetrafluoride"], "series": [{"series": "A molecule breaks one of its bonds on a bare surface (the surface: bare anatase TiO₂(001))", "what_changes": "the etchant", "here": "CF₄"}, {"series": "A molecule breaks one of its bonds on a bare surface (the etchant: CF₄)", "what_changes": "the surface and its site", "here": "bare anatase TiO₂(001)"}], "method": {"slab": "The slab was cut from the bulk crystal, with 4 trilayers, of which the lowest 2 are held. Its back is bare and relaxed. For this record DFT relaxed all but the 54 held atoms of the slab's 108 (Ti₃₆O₇₂), in a periodic cell of 11.33 by 11.33 Å at 90° (1.28 nm²) that is 25 Å high.", "dft": "Plane-wave PAW DFT, with a cutoff of 570 eV (around which the plane waves fade out), a 2×2 mesh of k-points shifted from Γ by 0.5 and 0.5 of a step, Gaussian smearing of 0.01 eV and a dipole correction. Each gas is one molecule in a box, at the same cutoff. Structures were converged on r²SCAN+rVV10's own forces, to 0.03 eV/Å unless a doubt says otherwise, by our optimiser, in which a learned potential only chooses the next point. Each energy is then a single point with a search for lower electronic states, magnetic ones included. The values in HSE06-D3(BJ), rev-vdW-DF2, RPBE and ωB97M-V are such single points on r²SCAN+rVV10's structures, and not those methods' own minima or saddles. RPBE has no dispersion term, so can put a state that dispersion binds, as it does a large adsorbed molecule, far too high.", "search": "Paths were searched with the potential PET-MAD (PET-MAD-S 1.6, learned from r²SCAN without spin), with D3(BJ) added. From 2 choices of reacting atoms it relaxed 108 poses with the bonds half made, tried to climb from 2 of them to saddles, and drove the bonds from 10 other starts, and found 7 paths, repeats included. 3 of the lowest paths were then tried in DFT. Each saddle has a negative curvature in DFT, and was followed down on both sides. A lower path, or another reaction altogether, may exist. Any barrier between the gas and the path's start wasn't searched for in DFT. Beside those counts, a second search from 20 new starts, with another learned potential, offered DFT two further paths. The lowest product was sought from poses of the whole gas, and then by 643 relaxations in another learned potential, with the fragments set down at random sites or as in like cases' products. DFT relaxed 4 of the forms that those searches gave. The times that are listed leave out those searches' runs on the potentials. ", "zero_point_terms": "They are harmonic, from the vibrations of 12 atoms at and around the reacting bonds, with all the others held.", "warnings": "The optimiser's points go through the program's interface for dynamics, which can warn of a trajectory's energy whenever the search jumps to an unrelated structure. A real change of electronic state at a given structure shows against its single point, and is then listed as a doubt."}, "known_errors": ["This sort of step hasn't been checked against measurements. Where 17 saddles from the same search were set against experiments, mostly for small molecules on silicon and metals, r²SCAN+rVV10's energy from the gas was off by 0.38 eV on average (70% of their mean size), and too low in 16.", "In a random 44 steps with a whole barrier, a harder search from another seed moved that by a mean 0.04 eV (3%), and lowered no highest saddle by over 0.05 eV, but in two it found only a barrier 0.3 or 0.5 eV (5 or 48%) higher. Of eight with a partial or stray path, it lowered one by 1.05 eV (75% of those barriers' mean). Of 11 with no barrier, it gave a saddle in one. ", "Energies are electronic ones, extrapolated to no smearing, with no zero-point, thermal or entropy terms and no spin–orbit coupling. They hold for this slab and coverage, and the slab's size wasn't varied for this case.", "The usual search tries only some starts, at nearby pairs of sites, so for a dissociation it can miss a much easier route, such as an attack from another side or by a farther atom."], "doubts": ["This slab is the plain cut, which leaves out any reconstruction of the real clean face. An adsorbate can open its strained Ti–O–Ti bridges.", "Some of these results are doubtful; see the notes after them."], "reacting_bonds": {"mechanism_searched": "One C–F bond parts. The halves were drawn towards open atoms of the surface, but are free to end anywhere, or to part further.", "site_and_mechanism": "with F drawn to Ti and C to O", "bonds_to_break": ["F110–C109"], "pairs_that_the_search_drew_together": ["Ti91–F110", "O101–C109"]}, "outcome": "One saddle was found on the path. The lowest product found with no other bond of the gas parted, no halogen in an anion's site and no new bond between anions is CF₃ (on 1 O and 1 Ti) + F (on 1 Ti). Past the saddle a second C–F bond parts too, which leaves COF₂. At the saddle O101–C109 is 1.97 Å and the angle O101–C109–F110 is 173°, so O101 attacks from behind the bond. ", "values": [{"quantity": "barrier", "definition": "The energy of the saddle less that of the path's start.", "eV": {"r²SCAN+rVV10": 1.43, "HSE06-D3(BJ)": 1.65, "rev-vdW-DF2": 1.51, "RPBE": 1.97, "ωB97M-V": 1.62}, "agreement": "The slab's 4 methods with dispersion span 0.22 eV, or 15% of r²SCAN+rVV10's value.", "zero_point_term_to_add_eV": {"r²SCAN+rVV10": 0.0}}, {"quantity": "saddle's energy from the gas", "definition": "The energy of the saddle less that of the reactants apart. It's negative where the saddle lies below the gas's level.", "eV": {"r²SCAN+rVV10": 1.16, "HSE06-D3(BJ)": 1.46, "rev-vdW-DF2": 1.37, "RPBE": 2.18, "ωB97M-V": 1.38}, "agreement": "The slab's 4 methods with dispersion agree on the sign, and span 0.30 eV, or 26% of r²SCAN+rVV10's value. RPBE, without dispersion, has the same sign as r²SCAN+rVV10.", "zero_point_term_to_add_eV": {"r²SCAN+rVV10": 0.01}}, {"quantity": "reverse barrier", "definition": "The energy of the saddle less that of the path's end.", "eV": {"r²SCAN+rVV10": 3.94, "HSE06-D3(BJ)": 3.99, "rev-vdW-DF2": 3.83, "RPBE": 3.96, "ωB97M-V": 4.06}, "agreement": "The slab's 4 methods with dispersion span 0.23 eV, or 6% of r²SCAN+rVV10's value.", "zero_point_term_to_add_eV": {"r²SCAN+rVV10": 0.01}}, {"quantity": "largest rise", "definition": "Each method's own largest rise from one state to a later one, between the reactants and the products, among the states that it calculated. In r²SCAN+rVV10 it's from the path's start to the saddle.", "eV": {"r²SCAN+rVV10": 1.43, "HSE06-D3(BJ)": 1.65, "rev-vdW-DF2": 1.51, "RPBE": 2.18, "ωB97M-V": 1.62}, "agreement": "The slab's 4 methods with dispersion span 0.22 eV, or 15% of r²SCAN+rVV10's value.", "zero_point_term_to_add_eV": {"r²SCAN+rVV10": 0.0}}, {"quantity": "adsorption energy", "definition": "The energy of the path's start less that of the reactants apart. It's negative where the gas binds, before it reacts. Only places near the reacting sites were searched.", "eV": {"r²SCAN+rVV10": -0.27, "HSE06-D3(BJ)": -0.19, "rev-vdW-DF2": -0.15, "RPBE": 0.21, "ωB97M-V": -0.24}, "agreement": "The slab's 4 methods with dispersion agree on the sign, and span 0.12 eV, or 44% of r²SCAN+rVV10's value. RPBE, without dispersion, has the opposite sign to r²SCAN+rVV10.", "zero_point_term_to_add_eV": {"r²SCAN+rVV10": 0.02}}, {"quantity": "reaction energy", "definition": "The energy of the path's end less that of the reactants apart. It's negative where the step releases energy. The product is the minimum in which this path ends, and may not be the lowest.", "eV": {"r²SCAN+rVV10": -2.78, "HSE06-D3(BJ)": -2.52, "rev-vdW-DF2": -2.47, "RPBE": -1.78, "ωB97M-V": -2.68}, "agreement": "The slab's 4 methods with dispersion agree on the sign, and span 0.31 eV, or 11% of r²SCAN+rVV10's value. RPBE, without dispersion, has the same sign as r²SCAN+rVV10.", "zero_point_term_to_add_eV": {"r²SCAN+rVV10": 0.0}}, {"quantity": "reaction energy to the lowest product found, with no further reaction", "definition": "The energy of the same bond's splitting, to the lowest product found, which DFT reached by another path. No path to that product is given. This case's series take this value. Its route or site: with F drawn to Ti and C to O. In it Ti91 is bonded to F110, O100, O88, O82 and O73; O101 is bonded to C109 and Ti92; C109 is bonded to O101, F113, F111 and F112; F110 is bonded to Ti91. The lowest product also has Ti91–O101 parted, which its energy includes. The path's own product is lower, but has reacted further.", "eV": {"r²SCAN+rVV10": -2.69, "HSE06-D3(BJ)": -2.61, "rev-vdW-DF2": -2.36, "RPBE": -1.79, "ωB97M-V": -2.62}, "agreement": "The slab's 4 methods with dispersion agree on the sign, and span 0.33 eV, or 12% of r²SCAN+rVV10's value. RPBE, without dispersion, has the same sign as r²SCAN+rVV10."}], "rate_constants": {"about": "log₁₀ of rates in s⁻¹ over one saddle at one site, by harmonic transition-state theory. Each takes its method's energies, and r²SCAN+rVV10's quantum vibrations of the atoms that the zero-point terms cover, with those under 50 cm⁻¹ raised to that. The spread is that of the methods with dispersion. It isn't the whole error, since tunnelling, other paths, anharmonic motion and the other atoms' entropy are left out. None is given where a barrier is too low for the theory, or from a molecule that the method binds by under 3kT. They haven't been checked against measurements, and aren't rates of growth or etching.", "tables": [{"of": "From the gas over the saddle. It's for a free site and an ideal gas at 1 Torr, and holds while adsorbed molecules mostly desorb again. None is given where they would mostly fill the site.", "rates": [{"celsius": 25, "log10_per_second": {"r²SCAN+rVV10": -19.1, "HSE06-D3(BJ)": -24.2, "rev-vdW-DF2": -22.6, "RPBE": -36.4, "ωB97M-V": -22.8}, "spread_in_decades": 5.1}, {"celsius": 250, "log10_per_second": {"r²SCAN+rVV10": -10.3, "HSE06-D3(BJ)": -13.2, "rev-vdW-DF2": -12.3, "RPBE": -20.1, "ωB97M-V": -12.4}, "spread_in_decades": 2.9}, {"celsius": 600, "log10_per_second": {"r²SCAN+rVV10": -5.4, "HSE06-D3(BJ)": -7.1, "rev-vdW-DF2": -6.6, "RPBE": -11.3, "ωB97M-V": -6.7}, "spread_in_decades": 1.7}]}, {"of": "From the path's start over the saddle. The molecule can desorb instead, so this doesn't rank gases by how readily they react.", "rates": [{"celsius": 25, "log10_per_second": {"r²SCAN+rVV10": -12.8, "HSE06-D3(BJ)": -16.5, "rev-vdW-DF2": -14.2, "RPBE": null, "ωB97M-V": -16.1}, "spread_in_decades": 3.7}, {"celsius": 250, "log10_per_second": {"r²SCAN+rVV10": -2.5, "HSE06-D3(BJ)": -4.6, "rev-vdW-DF2": null, "RPBE": null, "ωB97M-V": -4.4}}, {"celsius": 600, "log10_per_second": {"r²SCAN+rVV10": 3.0, "HSE06-D3(BJ)": null, "rev-vdW-DF2": null, "RPBE": null, "ωB97M-V": 1.9}}]}, {"of": "Backwards from the path's end over the saddle.", "rates": [{"celsius": 25, "log10_per_second": {"r²SCAN+rVV10": -55.2, "HSE06-D3(BJ)": -56.0, "rev-vdW-DF2": -53.4, "RPBE": -55.6, "ωB97M-V": -57.3}, "spread_in_decades": 3.9}, {"celsius": 250, "log10_per_second": {"r²SCAN+rVV10": -26.7, "HSE06-D3(BJ)": -27.1, "rev-vdW-DF2": -25.6, "RPBE": -26.9, "ωB97M-V": -27.8}, "spread_in_decades": 2.2}, {"celsius": 600, "log10_per_second": {"r²SCAN+rVV10": -11.5, "HSE06-D3(BJ)": -11.8, "rev-vdW-DF2": -10.9, "RPBE": -11.7, "ωB97M-V": -12.2}, "spread_in_decades": 1.3}]}]}, "states": {"about": "All of these are r²SCAN+rVV10's, unless a key names another method. An atom's number is its place in the cell, and a bonded neighbour is any atom within about 1.3 times the sum of the covalent radii, which at a saddle can be a mere contact. Energies count from the surface before the step, with any arriving gas far away. An imaginary wavenumber is from DFT's curvature along a direction that the optimiser's model gave, so its size is a lower limit. Stiff vibrations are the harmonic ones above 1300 cm⁻¹, of the atoms around the reacting bonds alone. A slab's gap and edges are those of the whole thin slab at its k-points, surface states and underside included, so they aren't the material's own. Those points omit Γ, so they can overstate even the slab's gap, and serve only to compare states. Where a molecule has no bound empty level, its LUMO is a state of its box. The dipole is the whole cell's, and is positive where its positive end is on top.", "in_order": [{"state": "the surface before the step", "is": "a minimum", "bonded_neighbours_Å": {"Ti91": "O100 1.74, O73 1.92, O88 1.94, O82 1.94, O101 2.19", "O101": "Ti92 1.74, Ti91 2.19"}, "bader_charges_e": {"Ti91": 2.29, "O101": -1.1}, "gap_eV": {"r²SCAN+rVV10": 2.63, "HSE06-D3(BJ)": 3.79}, "band_edges_from_the_vacuum_eV": {"r²SCAN+rVV10": {"highest_filled": -6.86, "lowest_empty": -4.22}, "HSE06-D3(BJ)": {"highest_filled": -7.54, "lowest_empty": -3.76}}, "dipole_e_Å": -0.01}, {"state": "the arriving gas", "is": "a molecule of CF₄", "lengths_Å": {"F110–C109": 1.32}, "bonded_neighbours_Å": {"C109": "F111 1.32, F110 1.32, F113 1.32, F112 1.32", "F110": "C109 1.32"}, "bader_charges_e": {"C109": 2.66, "F110": -0.66}, "homo_lumo_gap_eV": {"r²SCAN+rVV10": 10.81, "HSE06-D3(BJ)": 11.9}}, {"state": "the path's start", "is": "a minimum", "energy_eV": -0.27, "lengths_Å": {"F110–C109": 1.32, "Ti91–F110": 4.64, "O101–C109": 3.11}, "bonded_neighbours_Å": {"Ti91": "O100 1.74, O73 1.93, O88 1.93, O82 1.93, O101 2.27", "O101": "Ti92 1.73, Ti91 2.27", "C109": "F113 1.31, F111 1.32, F110 1.32, F112 1.35", "F110": "C109 1.32"}, "bader_charges_e": {"Ti91": 2.3, "O101": -1.09, "C109": 2.66, "F110": -0.66, "sum over the atoms from the gas": -0.02}, "gap_eV": {"r²SCAN+rVV10": 2.63, "HSE06-D3(BJ)": 3.79}, "dipole_e_Å": 0.11}, {"state": "the saddle", "is": "a saddle", "energy_eV": 1.16, "lengths_Å": {"F110–C109": 1.61, "Ti91–F110": 2.07, "O101–C109": 1.97}, "imaginary_wavenumber_per_cm": 612, "stiff_vibrations_per_cm": [1414], "bonded_neighbours_Å": {"Ti91": "O100 1.73, O82 1.91, O88 1.91, O73 1.93, F110 2.07, F112 2.28", "O101": "Ti92 1.68", "C109": "F111 1.29, F113 1.29, F112 1.38, F110 1.61", "F110": "C109 1.61, Ti91 2.07"}, "bader_charges_e": {"Ti91": 2.31, "O101": -0.93, "C109": 2.47, "F110": -0.61, "sum over the atoms from the gas": -0.12}, "gap_eV": {"r²SCAN+rVV10": 2.63, "HSE06-D3(BJ)": 3.79}, "dipole_e_Å": -0.21, "other_bonds_since_the_reactants": "Ti91–F112 formed, and Ti91–O101 parted"}, {"state": "the path's end", "is": "a minimum", "energy_eV": -2.78, "lengths_Å": {"F110–C109": 2.63, "Ti91–F110": 1.81, "O101–C109": 1.19}, "stiff_vibrations_per_cm": [1337, 1860], "bonded_neighbours_Å": {"Ti91": "O100 1.78, O82 1.94, O88 1.95, O73 2.12, F110 1.81, F112 2.28", "O101": "C109 1.19, Ti92 2.24", "C109": "O101 1.19, F111 1.29, F113 1.29", "F110": "Ti91 1.81"}, "bader_charges_e": {"Ti91": 2.38, "O101": -1.24, "C109": 2.56, "F110": -0.67, "sum over the atoms from the gas": -0.16}, "gap_eV": {"r²SCAN+rVV10": 2.62, "HSE06-D3(BJ)": 3.77}, "dipole_e_Å": 0.08, "other_bonds_since_the_reactants": "Ti91–F112 and Ti92–F112 formed, and Ti91–O101, Ti92–O101 and C109–F112 parted"}]}, "structures": {"about": "Positions in Å of the reacting groups and the atoms that hold them, with the vacuum along +z. The minima and saddles are r²SCAN+rVV10's. The slab is periodic in its plane, so two bonded atoms may be printed a cell apart.", "the path's start": "O73 11.32 1.75 11.68; O82 13.20 2.02 13.25; O88 9.44 2.02 13.25; Ti91 11.32 1.75 13.61; Ti92 11.32 5.61 13.58; O100 11.32 0.08 14.09; O101 11.32 3.96 14.13; C109 12.00 2.88 16.96; F110 12.21 2.30 18.13; F111 13.14 3.28 16.44; F112 11.44 1.96 16.14; F113 11.17 3.89 17.10", "the saddle": "O73 11.32 1.60 11.66; O82 13.14 1.96 13.26; O88 9.50 1.96 13.26; Ti91 11.32 1.51 13.59; Ti92 11.32 6.20 13.88; O100 11.32 -0.10 14.21; O101 11.32 5.61 15.45; C109 11.32 3.64 15.64; F110 11.32 2.03 15.59; F111 12.44 3.76 16.26; F112 11.32 3.69 14.26; F113 10.20 3.76 16.26", "the path's end": "O73 11.32 1.72 11.67; O82 13.18 1.91 13.27; O88 9.46 1.90 13.27; Ti91 11.32 1.63 13.78; Ti92 11.33 5.87 13.57; O100 11.32 -0.13 14.07; O101 11.48 5.36 15.75; C109 10.86 4.59 16.41; F110 11.34 2.17 15.51; F111 11.29 4.10 17.53; F112 11.30 3.91 13.64; F113 9.65 4.21 16.18"}, "notes_on_the_results": {"doubts": ["By the path's end, C109–F112 parted too. The search didn't ask for that, and the energies include it."]}, "run_times": ["search for the step's paths with the learned potential PET-MAD and D3(BJ) (113 atoms): 3,613 s on 16 vCPUs (AMD EPYC).", "starts for a second search with the learned potential PET-MAD and D3(BJ) (113 atoms): 451 s on 8 vCPUs (AMD EPYC).", "searches for saddles and their ends with a learned potential, and not DFT (113 atoms): 158 s on one shared H100.", "single points on a second search's paths with the learned potential PET-MAD and D3(BJ) (113 atoms): 58 s on 4 vCPUs (Intel Xeon).", "r²SCAN+rVV10 relaxation, with the learned potential PET-MAD choosing the steps, 9 runs (108 to 113 atoms): 103 to 503 s each on 16 vCPUs (AMD EPYC, AMD EPYC 9755, Intel Xeon, Intel Xeon 6975P-C).", "r²SCAN+rVV10 single point, with a search for lower electronic states, 15 runs (108 to 113 atoms): 268 to 785 s each on 16 vCPUs (AMD EPYC, AMD EPYC 9755, Intel Xeon, Intel Xeon 6975P-C, Intel Xeon Platinum 8259CL).", "r²SCAN+rVV10 relaxation of a molecule in the DFT code, with the learned potential PET-MAD choosing the steps (5 atoms): 15 s on 8 vCPUs (AMD EPYC).", "r²SCAN+rVV10 single point of a molecule in the DFT code, with a search for lower electronic states (5 atoms): 16 s on 8 vCPUs (AMD EPYC).", "r²SCAN+rVV10 search for saddles and their ends in the DFT code, with the learned potential PET-MAD choosing the steps (113 atoms): 1,767 s on 16 vCPUs (Intel Xeon).", "rev-vdW-DF2 single point of a molecule in the DFT code, with a search for lower electronic states (5 atoms): 10 s on 8 vCPUs (AMD EPYC).", "RPBE single point of a molecule in the DFT code, with a search for lower electronic states (5 atoms): 5 s on 8 vCPUs (AMD EPYC).", "HSE06-D3(BJ) single point of a molecule in the DFT code, with a search for lower electronic states (5 atoms): 13 s on 8 vCPUs (AMD EPYC).", "ωB97M-V single point of a molecule in the DFT code, with a search for lower electronic states (5 atoms): 56 s on 8 vCPUs (AMD EPYC).", "rev-vdW-DF2 single point, with a search for lower electronic states (108 atoms): 222 s on 16 vCPUs (Intel Xeon).", "RPBE single point, with a search for lower electronic states (108 atoms): 99 s on 16 vCPUs (Intel Xeon).", "HSE06-D3(BJ) single point, with a search for lower electronic states (108 atoms): 35 s on one H100.", "ωB97M-V single point, with a search for lower electronic states (108 atoms): 85 s on one H100.", "rev-vdW-DF2 single points on 3 structures in the DFT code, with a search for lower electronic states, 2 runs (113 atoms): 659 to 910 s each on 16 vCPUs (AMD EPYC, AMD EPYC 9755).", "RPBE single points on 3 structures in the DFT code, with a search for lower electronic states, 2 runs (113 atoms): 506 to 771 s each on 16 vCPUs (Intel Xeon, Intel Xeon 6975P-C).", "HSE06-D3(BJ) single points on 3 structures in the DFT code, with a search for lower electronic states (113 atoms): 4,884 s on 16 vCPUs (Intel Xeon).", "a run of the DFT code that needed more memory (113 atoms): 3,083 s on 16 vCPUs (Intel Xeon).", "ωB97M-V single points on 3 structures in the DFT code, with a search for lower electronic states, 2 runs (113 atoms): 285 to 313 s each on one H100.", "r²SCAN+rVV10 force constants by finite differences in the DFT code, 7 runs (108 to 113 atoms): 757 to 3,143 s each on 16 vCPUs (AMD EPYC, AMD EPYC 9755, Intel Xeon 6975P-C).", "r²SCAN+rVV10 force constants by finite differences in the DFT code (5 atoms): 65 s on 8 vCPUs (AMD EPYC).", "r²SCAN+rVV10 search for a saddle and its ends in the DFT code, with the learned potential PET-MAD choosing the steps (113 atoms): 1,734 s on 16 vCPUs (Intel Xeon 6975P-C).", "HSE06-D3(BJ) single points on 3 structures in the DFT code, with a search for lower electronic states (113 atoms): 99 s on one H100."]}